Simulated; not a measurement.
{"formula": "Pr2Al3Ge4", "space_group": "Cmce", "property": "electric field gradients and quadrupole couplings", "method": {"name": "r²SCAN", "program": "our DFT code", "known_error": "In our tests on 74 crystals, 83 quadrupole couplings of various elements lay typically 10% from the measured ones, and within 25% four times in five, though small ones can be far off."}, "notes": ["The gradients are for atoms at rest. Vzz is the tensor's principal value of largest size. A coupling is the size of eQVzz/h, for the isotope's tabulated quadrupole moment Q (Stone, IAEA, INDC(NDS)-0833, 2021). A site's number counts its element's sites in the structure's order.", "In our tests on five metals of lanthanides with 4f in the core, each relaxed in both codes, our DFT code's and VASP's gradients at atoms other than the lanthanide and Pt differed by up to a quarter, and small ones and their asymmetries by more.", "Any hyperfine field from the 4f moments of Pr is left out.", "The remaining notes are on the crystal's structure and ground state.", "Pr is calculated as trivalent, with its 4f electrons held in the core, so their moment and levels are left out. Its PAW file is pslibrary's, regenerated with an added f projector that was set by agreement with VASP."], "caution": "Some of these results are doubtful; see the notes after them.", "structure": {"cell": {"a": 6.135, "b": 15.029, "c": 7.98}, "sites": [["Pr", "8f", 0, 0.114, 0.4176], ["Al", "4a", 0, 0, 0], ["Al", "8e", 0.25, 0.2844, 0.25], ["Ge", "8e", 0.25, 0.4521, 0.25], ["Ge", "8f", 0, 0.1874, 0.0532]], "relaxed_in": "r²SCAN", "starting_structure": "a calculated one from the Materials Project"}, "values": {"sites": {"Pr": {"Vzz_1e21_V_per_m2": null}, "Al1": {"Vzz_1e21_V_per_m2": 2.07, "asymmetry": 0.47, "Vzz_axis": "at 87° to its shortest bond (to Ge)", "isotope": "27Al", "quadrupole_coupling_size_MHz": 7.33, "highest_NQR_line_MHz": 2.11}, "Al2": {"Vzz_1e21_V_per_m2": 2.51, "asymmetry": 0.9, "Vzz_axis": "at 90° to its shortest bond (to Ge)", "isotope": "27Al", "quadrupole_coupling_size_MHz": 8.88, "highest_NQR_line_MHz": 2.39}, "Ge1": {"Vzz_1e21_V_per_m2": 9.6, "asymmetry": 0.1, "isotope": "73Ge", "quadrupole_coupling_size_MHz": 45.5, "highest_NQR_line_MHz": 7.58}, "Ge2": {"Vzz_1e21_V_per_m2": 7.8, "asymmetry": 0.57, "isotope": "73Ge", "quadrupole_coupling_size_MHz": 37.0, "highest_NQR_line_MHz": 6.0}}}, "ground_state": {"method": "r²SCAN", "program": "our DFT code", "energy_above_hull_meV_per_atom": 58, "magnetic_order_without_4f_moments": "none"}, "notes_on_the_results": {"notes": ["In 10²¹ V/m², Vzz comes out as +2.01 (asymmetry 0.48) at Pr. That isn't given as a value, since the 4f electrons are frozen as a round shell, which leaves out their own gradient.", "By Löwdin's projections, Al1's p orbital along the axis of Vzz holds 0.60 electrons, and the two across it 0.67 each on average; Al2's p orbital along the axis of Vzz holds 0.59 electrons, and the two across it 0.69 each on average. These counts move charge from anions to cations, so they compare only between sites with like neighbours, and to about 0.03 electron. In our tests an imbalance of under 0.2 electron followed the gradient poorly.", "At Ge1 and Ge2, a coarser mesh of k-points may change the gradient by up to a quarter, or by 0.04 × 10²¹ V/m² where it is small.", "Where the asymmetry is near 1, Vzz's sign and axis say little."]}, "run_times": {"this_property": ["Our DFT code, r²SCAN single point with electric field gradients, 2 runs (18 atoms): 13 s (300 k-points) and 29 s (600 k-points) on 16 vCPUs (AMD EPYC).", "Our DFT code, r²SCAN single point (18 atoms, 300 k-points): 22 s on 16 vCPUs (AMD EPYC).", "Together these used 17 vCPU-minutes."]}}